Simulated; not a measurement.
{"material": "amorphous Ge₂₅Sb₁₄Ga₆Se₅₅", "nominal_atomic_percent": {"Ga": 6.0, "Ge": 25.0, "Sb": 14.0, "Se": 55.0}, "how_its_cells_were_made": "A learned potential (a NEP) cooled 6 melts of about 100 atoms (starting temperature 1200 K) at 0.7 K/ps, under 0.3 GPa, and another, PET-MAD, annealed them. VASP, in r²SCAN+rVV10 without spin, then relaxed each glass's atoms and volume at 0 K. The melts were cooled under a load, which was chosen to bring six trial glasses near their measured densities. So fast a quench leaves more disorder than a real glass has, and the composition may really crystallise or unmix.", "cell": "Number 1 of 6. One cell's values scatter about the glass's.", "atoms_in_the_cell": {"Ga": 6, "Ge": 25, "Sb": 14, "Se": 55}, "structure": {"method": "A learned potential's quench, last relaxed in r²SCAN+rVV10 by our DFT code.", "cubic_cell_side_angstrom": 14.201, "positions_angstrom": {"Ga": [[8.33, 6.04, 6.25], [3.02, 1.4, 6.66], [10.67, 6.8, 3.03], [6.39, 2.18, 1.42], [9.37, 9.72, 5.16], [6.38, 3.22, 8.42]], "Ge": [[3.16, 4.35, 7.86], [10.22, 6.81, 10.82], [12.94, 5.57, 8.89], [2.37, 12.22, 8.19], [10.01, 3.3, 2.18], [10.43, 3.46, 4.67], [12.34, 2.49, 1.82], [3.73, 0.62, 1.16], [3.47, 3.94, 0.04], [13.77, 11.57, 10.67], [4.44, 11.38, 0.31], [5.07, 7.65, 7.37], [14.1, 7.99, 11.55], [9.91, 2.07, 6.76], [2.81, 9.81, 7.79], [11.81, 11.39, 0.1], [13.44, 8.35, 0.9], [8.11, 12.98, 6.95], [4.27, 7.63, 0.38], [3.58, 2.23, 10.73], [0.64, 2.1, 13.54], [6.7, 7.71, 3.6], [12.96, 10.9, 3.57], [7.59, 12.19, 0.5], [11.7, 8.56, 11.75]], "Sb": [[13.18, 0.93, 11.36], [13.75, 13.61, 3.96], [9.32, 13.43, 3.4], [6.82, 9.69, 11.89], [5.61, 13.87, 7.8], [10.68, 12.18, 7.6], [11.3, 14.11, 5.35], [9.26, 0.82, 11.78], [1.0, 8.47, 6.31], [10.96, 4.37, 11.93], [13.96, 2.6, 6.4], [6.91, 5.47, 13.95], [9.3, 9.79, 8.82], [3.83, 8.85, 3.92]], "Se": [[4.81, 9.99, 6.44], [0.6, 7.06, 13.62], [5.32, 0.61, 2.88], [3.05, 6.82, 2.18], [7.86, 11.64, 4.87], [8.69, 1.71, 1.03], [1.18, 9.89, 10.87], [5.8, 12.42, 12.88], [10.61, 5.83, 5.28], [1.46, 10.07, 4.35], [8.05, 8.45, 6.76], [0.02, 12.74, 8.63], [11.37, 1.41, 13.19], [4.78, 4.36, 9.9], [11.56, 10.26, 5.9], [3.83, 8.38, 9.38], [14.01, 5.16, 6.82], [10.72, 11.34, 2.41], [4.07, 12.93, 9.7], [10.95, 0.24, 9.89], [1.87, 2.19, 8.66], [1.86, 2.74, 5.01], [9.85, 5.46, 1.18], [6.63, 7.83, 0.93], [3.02, 6.93, 5.62], [1.94, 2.11, 1.51], [8.63, 3.36, 11.43], [5.72, 4.4, 1.8], [0.69, 6.45, 9.92], [14.14, 12.99, 12.5], [7.91, 7.27, 11.07], [1.95, 3.65, 12.08], [7.36, 11.12, 9.78], [4.97, 1.75, 13.57], [11.23, 7.19, 8.64], [9.04, 8.61, 3.04], [4.92, 3.0, 6.48], [7.96, 0.91, 5.66], [3.29, 9.53, 13.58], [8.76, 10.48, 13.38], [8.44, 4.43, 8.02], [6.84, 5.49, 4.53], [14.12, 10.64, 1.02], [12.8, 3.48, 4.05], [13.58, 3.93, 0.39], [5.89, 10.92, 2.05], [4.59, 6.13, 12.74], [11.28, 8.73, 14.14], [12.72, 0.13, 1.68], [12.01, 3.55, 9.66], [6.96, 1.11, 9.45], [2.65, 13.29, 6.08], [2.61, 12.8, 0.84], [11.49, 10.77, 10.89], [13.03, 7.3, 2.98]]}}, "density": {"method": "The volume that VASP's r²SCAN+rVV10 gave after the learned potential's quench.", "known_error": "It was about 4% under the measured density in 32 chalcogenide glasses and films.", "g_per_cm3": 4.8}, "thermal_conductivity": {"method": "Calculated by the harmonic theory of Allen and Feldman, in r²SCAN+rVV10 without spin, by our plane-wave PAW DFT code. That relaxed the cell's atoms again at its volume, to 0.003 eV/Å, and found its force constants by perturbation theory, at 420 eV and Γ. They were interpolated to 4×4×4 wavevectors, with the long-ranged forces of the Born charges. A mode's diffusivity sums its couplings to the others by the heat flux, and we gave that sum's delta function a Gaussian's standard deviation of 0.39 meV, which is four spacings of the lower half of the modes. The modes have Bose–Einstein statistics, and the structure is frozen at every temperature. Anharmonicity, the long free paths of sound waves, any electrons' heat and a film's interfaces are left out.", "known_error": "It usually reads low, and it failed its check on changes. For about 35 chalcogenide glasses and films at room temperature, it gave a median of about 0.75 of the measured value, and 0.6 to 1.15 for eight in ten. Most bulk selenides read about 0.7, as did Ge₂Sb₂Te₅, the best-measured film, while one laboratory's films and two Te-rich glasses mostly read high. It followed the changes among bulk Ge–Ga–Se glasses, but among like tellurides it did worse than assuming none. Other temperatures are unchecked, and many such glasses soften or crystallise below 600 K.", "at_300_k_w_per_m_k": 0.17, "along_x_y_and_z_at_300_k_w_per_m_k": [0.162, 0.196, 0.153], "by_temperature_w_per_m_k": {"100 K": 0.152, "150 K": 0.163, "200 K": 0.167, "250 K": 0.169, "300 K": 0.17, "400 K": 0.172, "500 K": 0.172, "600 K": 0.173}}, "dielectric_response": {"method": "Perturbation theory in r²SCAN+rVV10 by our DFT code, on one shifted k-point, with the ions' part from the harmonic modes at Γ. One soft mode can dominate that part in a cell.", "known_error": "These weren't checked against measurements, and defect levels in a quenched cell's gap can inflate them. In 99 chalcogenide cells the electronic constant was a median 6% above that of a method in VASP, and the static one 9%. In this cell, the program warned that the k-points may be too few for this response.", "electronic_dielectric_constant": 9.74, "static_dielectric_constant": 20.5, "mean_born_charges_e": {"Ga": 2.6, "Ge": 2.13, "Sb": 2.22, "Se": -1.82}}, "run_times": ["r²SCAN+rVV10 relaxation, perturbation theory with a field and Allen–Feldman sums in our DFT code (100 atoms): 3,348 s on 16 vCPUs (AMD EPYC)."]}